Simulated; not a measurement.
{"material": "amorphous Nd₀.₆B₀.₄O₁.₀₉N₀.₂₇ on GaN", "family": "amorphous insulators on GaN and silicon carbide", "design": {"channel": "GaN", "host": "Nd", "guest": "B", "share": 0.4, "nitrogen": 0.2}, "what": "one cell of amorphous Nd₀.₆B₀.₄O₁.₀₉N₀.₂₇", "formula": "Nd27B18N13O48", "method": "Quenched from the melt with the learned potential PET-MAD, which also gave the vibrations, and relaxed with its cell in r²SCAN (our DFT code). The gap with vibrations is from one snapshot, so its difference from the gap at rest is noisy. A gap is at Γ. It passes over one filled level for every 20 anions, and up to as many empty ones that are spread over fewer than ten atoms. The optical permittivity is from r²SCAN in VASP.", "check_against_measurements": {"summary": "Barriers for holes were compared with 18 photoemission values from three groups, mostly of simple oxides on GaN. A change of insulator within one group's values was 0.63 eV off, against 1.03 eV for predicting no change, but among the metal oxides alone it was hardly better than predicting no change. Barriers for electrons failed the same check (1.6 eV off, no better than no change), and oxynitrides, the interface's own dipole and the other properties are unchecked.", "properties": {"barrier for holes": {"bar": "missed, with an error in a change of 0.63 eV, where 0.5 was allowed and predicting no change gives 1.03", "least_change_taken_as_resolved": "0.65 eV"}}, "failed": {"barrier for electrons": "an error in a change of 1.63 eV, against a bar of 0.50 and 1.60 for predicting no change"}}, "known_limit": "Against 12 measured cases on GaN and SiC, ten of this method's conduction edges were within about 0.8 eV, as often high as low. MgO's was about 3 eV too low, and that of an oxide of Al and Ti 1.5 eV too high. So a change in the barrier for electrons between insulators was no better than predicting none. Where our DFT code holds a lanthanide's 4f shell in the core, it uses pslibrary's PAW files with an added f projector. That projector was set by agreement with VASP, so a repeat in VASP isn't wholly independent.", "caveats": ["The learned potential treated Nd as La. DFT has Nd with its 4f shell in the core, so the edges leave out any 4f levels.", "By our own rule, a cell is partly crystallised if its cations' strongest Bragg peak is over half a perfect crystal's. Glassy ones have 0.15 to 0.4 of it, and some lie between.", "The hybrid's gaps of these glasses can miss those of real films by about 2 eV either way. Silica's is 9.9 eV against a measured 8.9 (Afanas'ev and Stesmans, 2000), and MgO's barriers on GaN are 2.3 eV for holes and 0.1 for electrons, against a measured 1.2 and 2.8 (Supardan and colleagues, 2019)."], "quench_ps": 13.8, "partly_crystallised": false, "density_g_cm3": 5.2, "optical_permittivity_zz": 3.662, "gap_ev": {"r2scan": 3.503, "hse06": 4.362, "dielectric_dependent_pbe0": 5.281, "dielectric_dependent_pbe0_with_vibrations": 5.21}, "cations": {"B": {"anions_around": 2.722, "median_bond_angstrom": 1.388}, "Nd": {"anions_around": 6.741, "median_bond_angstrom": 2.465}}, "largest_force_left_ev_angstrom": 0.03, "structure_from_learned_potential": {"lattice_angstrom": [[11.933, 0.0, 0.0], [0.0, 11.933, 0.0], [0.0, 0.0, 11.933]], "sites_fractional": [["O", 0.8594, 0.285, 0.318], ["B", 0.2321, 0.0344, 0.3909], ["Nd", 0.471, 0.116, 0.7697], ["Nd", 0.9124, 0.6861, 0.7578], ["B", 0.0064, 0.1333, 0.8606], ["B", 0.6801, 0.5473, 0.289], ["O", 0.2091, 0.8879, 0.2331], ["O", 0.7914, 0.7492, 0.1543], ["O", 0.4828, 0.1753, 0.1661], ["N", 0.6253, 0.5698, 0.184], ["O", 0.2946, 0.4976, 0.2837], ["O", 0.9255, 0.1112, 0.142], ["Nd", 0.3313, 0.2943, 0.2364], ["Nd", 0.0926, 0.5306, 0.5347], ["O", 0.4372, 0.3123, 0.825], ["Nd", 0.7876, 0.0623, 0.9692], ["B", 0.1242, 0.3361, 0.3446], ["Nd", 0.642, 0.2781, 0.2773], ["B", 0.3627, 0.4825, 0.0163], ["B", 0.903, 0.3769, 0.3554], ["O", 0.903, 0.8815, 0.0543], ["O", 0.4508, 0.6784, 0.3577], ["O", 0.6535, 0.4593, 0.3619], ["N", 0.9151, 0.7013, 0.9564], ["N", 0.1722, 0.3523, 0.442], ["B", 0.9686, 0.7941, 0.9997], ["Nd", 0.9989, 0.8461, 0.519], ["N", 0.006, 0.8709, 0.7188], ["O", 0.3546, 0.1429, 0.9376], ["Nd", 0.9574, 0.6423, 0.2678], ["N", 0.6618, 0.1033, 0.389], ["O", 0.9234, 0.2002, 0.9124], ["Nd", 0.4476, 0.5035, 0.4389], ["O", 0.0146, 0.8992, 0.2889], ["O", 0.1001, 0.3158, 0.2414], ["Nd", 0.9039, 0.3503, 0.7728], ["N", 0.2989, 0.1094, 0.3475], ["Nd", 0.2979, 0.6192, 0.741], ["Nd", 0.4004, 0.9996, 0.1884], ["O", 0.8295, 0.5185, 0.8397], ["O", 0.7038, 0.903, 0.3845], ["O", 0.4643, 0.8307, 0.1364], ["N", 0.4521, 0.552, 0.0568], ["Nd", 0.7369, 0.0159, 0.6117], ["Nd", 0.3265, 0.7238, 0.0616], ["O", 0.9093, 0.6645, 0.5636], ["O", 0.0829, 0.8131, 0.001], ["O", 0.0501, 0.3866, 0.9535], ["O", 0.0371, 0.3797, 0.6454], ["Nd", 0.2989, 0.759, 0.4375], ["Nd", 0.2222, 0.3106, 0.9042], ["O", 0.3535, 0.9594, 0.7516], ["O", 0.2659, 0.9772, 0.0095], ["O", 0.889, 0.0037, 0.5007], ["O", 0.0984, 0.7002, 0.4162], ["O", 0.3572, 0.813, 0.6188], ["Nd", 0.1811, 0.8984, 0.8255], ["B", 0.8072, 0.8554, 0.1198], ["O", 0.6164, 0.1229, 0.9089], ["B", 0.9447, 0.9453, 0.7914], ["Nd", 0.846, 0.0435, 0.3157], ["O", 0.7548, 0.6244, 0.3348], ["O", 0.6153, 0.1911, 0.6244], ["O", 0.2865, 0.5933, 0.5377], ["B", 0.1278, 0.9056, 0.3125], ["N", 0.165, 0.9492, 0.4254], ["O", 0.345, 0.1744, 0.6237], ["O", 0.0965, 0.6127, 0.759], ["O", 0.8266, 0.953, 0.7883], ["O", 0.462, 0.3057, 0.3861], ["O", 0.8008, 0.1841, 0.69], ["B", 0.6263, 0.9898, 0.3732], ["Nd", 0.9341, 0.304, 0.1012], ["B", 0.5274, 0.5084, 0.1427], ["Nd", 0.0758, 0.5729, 0.976], ["O", 0.3458, 0.3703, 0.0472], ["N", 0.0029, 0.0148, 0.8797], ["O", 0.2849, 0.3924, 0.7234], ["Nd", 0.539, 0.274, 0.0059], ["N", 0.9418, 0.4732, 0.3907], ["N", 0.1555, 0.6149, 0.1653], ["O", 0.729, 0.2786, 0.087], ["O", 0.5036, 0.9622, 0.6225], ["O", 0.0867, 0.1865, 0.7957], ["B", 0.7145, 0.2495, 0.6455], ["B", 0.2753, 0.0923, 0.0005], ["B", 0.2226, 0.5533, 0.2268], ["Nd", 0.0744, 0.9942, 0.0968], ["N", 0.5871, 0.5863, 0.5749], ["O", 0.2804, 0.5229, 0.9427], ["O", 0.2014, 0.158, 0.0616], ["O", 0.7397, 0.9438, 0.1435], ["N", 0.4645, 0.4901, 0.7291], ["O", 0.5128, 0.3999, 0.1813], ["B", 0.4068, 0.9081, 0.6619], ["B", 0.3988, 0.3933, 0.7541], ["O", 0.5153, 0.9603, 0.3457], ["O", 0.9143, 0.5147, 0.1193], ["B", 0.5354, 0.538, 0.6587], ["Nd", 0.4656, 0.1343, 0.4788], ["Nd", 0.7669, 0.5285, 0.5197], ["Nd", 0.1707, 0.2404, 0.6072], ["Nd", 0.7686, 0.5835, 0.0196], ["Nd", 0.603, 0.7709, 0.2649], ["O", 0.7378, 0.3596, 0.6256], ["O", 0.2904, 0.751, 0.8807]]}, "structure_after_r2scan": {"lattice_angstrom": [[11.067, -0.2, -0.054], [-0.2, 12.136, 0.084], [-0.054, 0.084, 11.986]], "sites_fractional": [["O", 0.8586, 0.2929, 0.3128], ["B", 0.2199, 0.0306, 0.3831], ["Nd", 0.4713, 0.1284, 0.7626], ["Nd", 0.9143, 0.6785, 0.7617], ["B", 0.0019, 0.1364, 0.86], ["B", 0.6829, 0.5433, 0.2958], ["O", 0.2138, 0.8797, 0.23], ["O", 0.8009, 0.7417, 0.1599], ["O", 0.4754, 0.1706, 0.154], ["N", 0.6269, 0.5688, 0.1912], ["O", 0.3052, 0.4827, 0.2636], ["O", 0.9203, 0.1043, 0.1453], ["Nd", 0.3253, 0.2868, 0.2226], ["Nd", 0.0929, 0.5443, 0.5412], ["O", 0.4542, 0.319, 0.8192], ["Nd", 0.7861, 0.0502, 0.9743], ["B", 0.1353, 0.3577, 0.3564], ["Nd", 0.639, 0.2757, 0.2756], ["B", 0.3617, 0.4824, 0.0084], ["B", 0.9054, 0.3842, 0.3508], ["O", 0.8985, 0.879, 0.0448], ["O", 0.4407, 0.6688, 0.3489], ["O", 0.6565, 0.451, 0.3625], ["N", 0.9182, 0.7005, 0.956], ["N", 0.1927, 0.3793, 0.4507], ["B", 0.9732, 0.7944, 0.998], ["Nd", 0.9968, 0.844, 0.5261], ["N", 0.0018, 0.8705, 0.7248], ["O", 0.3415, 0.1562, 0.9202], ["Nd", 0.9663, 0.6432, 0.2678], ["N", 0.6397, 0.0882, 0.3713], ["O", 0.9136, 0.1944, 0.916], ["Nd", 0.427, 0.4968, 0.4348], ["O", 0.0044, 0.8842, 0.2809], ["O", 0.1059, 0.3255, 0.2566], ["Nd", 0.896, 0.3487, 0.7841], ["N", 0.2798, 0.1112, 0.3325], ["Nd", 0.311, 0.6324, 0.7464], ["Nd", 0.4058, 0.994, 0.1951], ["O", 0.8302, 0.515, 0.85], ["O", 0.688, 0.8926, 0.3936], ["O", 0.4769, 0.8331, 0.1378], ["N", 0.4544, 0.5523, 0.055], ["Nd", 0.7356, 0.022, 0.6154], ["Nd", 0.3345, 0.7227, 0.0642], ["O", 0.9109, 0.6607, 0.5693], ["O", 0.0947, 0.8202, 0.0062], ["O", 0.0416, 0.3812, 0.9507], ["O", 0.0218, 0.3974, 0.6496], ["Nd", 0.3162, 0.7685, 0.4472], ["Nd", 0.2211, 0.3159, 0.8925], ["O", 0.3651, 0.9626, 0.7613], ["O", 0.2762, 0.9943, 0.0218], ["O", 0.8894, 0.9956, 0.497], ["O", 0.1041, 0.7081, 0.414], ["O", 0.3667, 0.816, 0.6332], ["Nd", 0.188, 0.8994, 0.8372], ["B", 0.8087, 0.8469, 0.1227], ["O", 0.6186, 0.1275, 0.9051], ["B", 0.9418, 0.9483, 0.7936], ["Nd", 0.8347, 0.0268, 0.3137], ["O", 0.7577, 0.624, 0.3453], ["O", 0.6113, 0.1908, 0.6114], ["O", 0.2935, 0.6031, 0.5462], ["B", 0.126, 0.8888, 0.31], ["N", 0.1653, 0.9356, 0.421], ["O", 0.3329, 0.1696, 0.6202], ["O", 0.102, 0.6156, 0.757], ["O", 0.8151, 0.9603, 0.7895], ["O", 0.457, 0.2986, 0.3791], ["O", 0.8126, 0.191, 0.6742], ["B", 0.6022, 0.9731, 0.3816], ["Nd", 0.9372, 0.2972, 0.1051], ["B", 0.5293, 0.5035, 0.1419], ["Nd", 0.0699, 0.5624, 0.977], ["O", 0.3415, 0.3713, 0.0386], ["N", 0.0075, 0.0189, 0.8798], ["O", 0.2909, 0.3929, 0.7161], ["Nd", 0.5419, 0.2725, 0.0021], ["N", 0.9491, 0.4779, 0.3893], ["N", 0.1626, 0.6135, 0.1583], ["O", 0.7309, 0.2846, 0.0893], ["O", 0.5192, 0.9711, 0.6294], ["O", 0.0766, 0.1982, 0.7891], ["B", 0.7163, 0.2523, 0.637], ["B", 0.2729, 0.1066, 0.0004], ["B", 0.2325, 0.5465, 0.2137], ["Nd", 0.077, 0.9913, 0.1026], ["N", 0.5821, 0.5845, 0.5608], ["O", 0.2781, 0.5201, 0.9295], ["O", 0.1916, 0.1671, 0.0599], ["O", 0.7357, 0.9282, 0.1538], ["N", 0.4773, 0.5059, 0.7429], ["O", 0.5187, 0.3924, 0.1694], ["B", 0.4188, 0.9126, 0.6727], ["B", 0.4117, 0.4026, 0.7548], ["O", 0.4792, 0.9366, 0.3737], ["O", 0.9174, 0.5093, 0.119], ["B", 0.5391, 0.5439, 0.6546], ["Nd", 0.4499, 0.1342, 0.4723], ["Nd", 0.7703, 0.5202, 0.5207], ["Nd", 0.1635, 0.2642, 0.6098], ["Nd", 0.7644, 0.5809, 0.0251], ["Nd", 0.606, 0.7587, 0.2682], ["O", 0.7312, 0.3637, 0.6339], ["O", 0.3056, 0.7569, 0.8854]]}, "run_times": ["r²SCAN and HSE06 on the channel's crystal in our DFT code (4 atoms): 11 s on 16 vCPUs (Intel Xeon).", "melt, quench and vibrations of the glass with PET-MAD, 6 runs (106 atoms): 1,444 to 1,921 s each on 4 vCPUs (AMD EPYC).", "r²SCAN relaxation of the glass in our DFT code, 6 runs (106 atoms): 229 to 517 s each on 16 vCPUs (AMD EPYC, Intel Xeon).", "levels of the glass in our DFT code, once with HSE06 and twice with dielectric-dependent PBE0, 6 runs (106 atoms): 232 to 875 s each on 16 vCPUs (AMD EPYC, Intel Xeon).", "melt and quench of the insulator on the channel with PET-MAD, 10 runs (290 atoms): 1,197 to 2,632 s each on 16 vCPUs (AMD EPYC).", "r²SCAN relaxation of the stack in our DFT code, 10 runs (380 atoms): 529 to 1,975 s each on 16 vCPUs (AMD EPYC, Intel Xeon)."]}